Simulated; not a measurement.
{"formula": "Hf2ZrPtAu2Al3", "space_group": "Amm2", "property": "plasma frequency and Fermi velocity", "method": {"name": "r²SCAN", "program": "The DFT code and BoltzTraP2 26.3.1", "known_error": "In our tests on 28 metals, its plasma frequencies missed the measured ones by 13% in the median and were mostly too high, most of all in the magnets Fe and FeSn, at 1.7 and 2.6 times the measured."}, "notes": ["BoltzTraP2 interpolated the bands from 225 irreducible k-points. The sums over the Fermi surface are at 300 K, without spin–orbit coupling. The plasma frequency is Drude's, unscreened. All electrons are taken to have one mean free path λ, which isn't calculated. Correlations that make electrons heavier are left out."], "structure": {"cell": {"a": 4.102, "b": 11.735, "c": 6.722}, "sites": [["Hf", "4d", 0, 0.2062, 0], ["Zr", "2a", 0, 0, 0.3793], ["Pt", "2a", 0, 0, 0.7984], ["Au", "4e", 0.5, 0.1686, 0.2924], ["Al", "2b", 0.5, 0, 0.0384], ["Al", "4e", 0.5, 0.1211, 0.6711]], "relaxed_in": "r²SCAN", "starting_structure": "a calculated one from the Open Quantum Materials Database"}, "values": {"plasma_frequency_eV": 2.72, "rms_fermi_velocity_1e5_m_per_s": 4.21, "resistivity_times_mean_free_path_1e-16_ohm_m2": 29.2, "lowest_plasma_frequency_eV": 2.16, "highest_plasma_frequency_eV": 3.42, "resistivity_times_mean_free_path_along_best_axis_1e-16_ohm_m2": 19.2, "resistivity_times_mean_free_path_along_worst_axis_1e-16_ohm_m2": 44.2}, "ground_state": {"method": "r²SCAN", "program": "dft", "energy_above_hull_meV_per_atom": 0, "magnetic_order": "none"}, "notes_on_the_results": {"notes": ["The plasma frequency is 3.42 eV along a, 2.42 along b and 2.16 along c, with a root mean square of 2.72. On their own k-mesh, these sums have 0.29 states per eV and atom at the Fermi level.", "The resistivity times λ is 19.2 × 10⁻¹⁶ Ω m² along a, 35.4 along b and 44.2 along c, with a harmonic mean of 29.2."]}, "run_times": {"this_property": ["r²SCAN single point with band energies (9 atoms, 288 k-points, bands at 96 k-points): 42 s on 4 vCPUs (AMD EPYC).", "r²SCAN single point with band energies, 2 runs (9 atoms, 288 k-points): 20 s (bands at 225 k-points) and 26 s (bands at 320 k-points) on 16 vCPUs (AMD EPYC).", "BoltzTraP2, band interpolation and Boltzmann transport, 2 runs (9 atoms, 6 bands): 3 s (96 irreducible k-points) and 5 s (225 irreducible k-points) on 4 vCPUs (AMD EPYC).", "Together these used 16 vCPU-minutes."]}}